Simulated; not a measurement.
{"formula": "PbUO4", "space_group": "Pbcm", "property": "effective masses", "method": {"name": "r²SCAN without spin–orbit coupling or phonons, as the bare bands' conductivity masses, averaged over each edge's carriers at 300 K", "program": "The DFT code and BoltzTraP2 26.3.1"}, "notes": ["A carrier's mass is the harmonic mean over directions.", "The distance to the next band is the least at one k-point, among the states within 0.1 eV of the edge.", "A density-of-states mass gives the effective density of states at 300 K, and can lie under the conductivity mass where a band isn't parabolic.", "Values are capped at 50 mₑ. A heavier mass is only rough, and the interpolation's noise can make it far too light.", "In reality an actinide's 5f bands are much changed by spin–orbit coupling and by correlation, which are left out, so the figures for any edge that is made of them are only a rough guide.", "Coordinates of k are in the reciprocal axes of the conventional cell.", "The remaining notes are on the crystal's structure and ground state.", "Where empty 5f levels set the gap, that in r²SCAN can be far narrower than a hybrid functional's, and we haven't tested it against measurement.", "With spin–orbit coupling a gap in r²SCAN is usually too narrow, so it needn't be nearer the real one than the gap without."], "caution": "Some of these results are doubtful; see the notes after them.", "values": {"electron_mass_mₑ": 34, "electron_masses_by_direction_mₑ": {"along c": 14, "along a": "over 50", "along b": "over 50"}, "electron_density_of_states_mass_mₑ": 26, "effective_density_of_conduction_states_at_300_K_per_cm3": 3.3e+21, "conduction_bottom_at": "Γ", "distance_to_the_next_conduction_band_eV": 0.0, "hole_mass_mₑ": 0.97, "hole_masses_by_direction_mₑ": {"along b": 0.82, "along a": 0.88, "along c": 1.3}, "hole_density_of_states_mass_mₑ": 0.97, "effective_density_of_valence_states_at_300_K_per_cm3": 2.4e+19, "valence_top_at": "zone-boundary point k = (0.5, 0, 0)", "distance_to_the_next_valence_band_eV": 0.56}, "structure": {"cell": {"a": 5.586, "b": 7.98, "c": 8.248}, "sites": [["Pb", "4d", 0.4947, 0.2049, 0.25], ["U", "4a", 0, 0, 0], ["O", "4c", 0.8425, 0.25, 0], ["O", "4d", 0.1357, 0.0395, 0.25], ["O", "8e", 0.2963, 0.0863, 0.5782]], "relaxed_in": "r²SCAN", "starting_structure": "a calculated one from the Materials Project"}, "ground_state": {"method": "r²SCAN", "program": "dft", "energy_above_hull_meV_per_atom": 0, "magnetic_order": "none"}, "notes_on_the_results": {"notes": ["Electrons, whose edge lies at Γ: 13.8 mₑ along c, 100 along a and 200 along b, with a harmonic mean of 34.4. Their density-of-states mass, with all bands and valleys, is 25.7 mₑ. Two bands meet at the edge."], "on_the_method": {"known_error": "We have no test on bands as narrow as its electrons', whose masses depend strongly on the functional, and whose real carriers often hop as small polarons."}}, "run_times": {"this_property": ["r²SCAN single point with band energies, 5 runs (24 atoms, 24 k-points): from 13 s (bands at 36 k-points) to 68 s (bands at 320 k-points) on 16 vCPUs (AMD EPYC), summing to 3.1 min.", "BoltzTraP2, band interpolation and Boltzmann transport (24 atoms, 10 bands, 249 irreducible k-points): 5 s on 4 vCPUs (Intel Xeon).", "Together these used 51 vCPU-minutes."]}}